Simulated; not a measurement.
{"formula": "Ca2SeF2", "space_group": "I4/mmm", "property": "band gap", "method": {"name": "HSE06, without phonons or spin–orbit coupling, but for the values that name the coupling", "program": "dft", "known_error": "In our tests on 150 semiconductors to which it gave 1 to 4 eV, HSE06 missed the measured gap by 0.3 eV on average, and was up to about 1 eV too narrow in ionic ones."}, "notes": ["Coordinates of k are in the reciprocal axes of the conventional cell."], "values": {"band_gap_eV": 3.67, "gap_type": "indirect", "valence_top_at": "zone-boundary point k = (0.5, 0, 0.5)", "conduction_bottom_at": "zone-boundary point k = (0.5, 0.5, 0)", "least_direct_gap_eV": 4.09, "least_direct_gap_at": "zone-boundary point k = (0, 0, 1)", "band_gap_with_spin_orbit_eV": 3.66}, "structure": {"cell": {"a": 3.787, "c": 12.185}, "sites": [["Ca", "4e", 0, 0, 0.3587], ["Se", "2a", 0, 0, 0], ["F", "4d", 0, 0.5, 0.25]], "relaxed_in": "r²SCAN", "starting_structure": "a calculated one from the Alexandria database"}, "ground_state": {"method": "r²SCAN", "program": "dft", "energy_above_hull_meV_per_atom": 66, "band_gap_eV": 3.24, "magnetic_order": "none"}, "notes_on_the_results": {"notes": ["The gap with spin–orbit coupling is HSE06's, less the 0.01 eV that the coupling takes from the gap in r²SCAN on this structure."]}, "run_times": {"this_property": ["HSE06 single point with band energies (5 atoms, 75 k-points, bands at 4 k-points): 7 s on 16 vCPUs (AMD EPYC).", "r²SCAN+SOC single point with band energies (5 atoms, 100 k-points, with a search for the band edges over many further k-points): 7 s on 16 vCPUs (AMD EPYC).", "Together these used 3.7 vCPU-minutes.", "Of these, the runs added for a study of the band edges with spin–orbit coupling (methods run: r²SCAN+SOC) used 1.9 vCPU-minutes.", "A calculation may also rest on runs that weren't added for it."]}}